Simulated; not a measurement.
{"material": "A free film of monoclinic (P2₁/c) ZrO2 with (110) faces, 8 layers of cations thick, in a 1×2 cell, at its crystal's own lattice, bare", "series": ["A free film of monoclinic (P2₁/c) ZrO2 with (110) faces, 8 layers of cations thick, at its crystal's own lattice, bare. What changes is the cell, in which a larger one allows more reconstructions.", "A free film of a compound in the phase monoclinic (P2₁/c) with (110) faces, 8 layers of cations thick, in a 1×2 cell, at its crystal's own lattice, bare. What changes is the compound."], "method": "Plane-wave PAW DFT in VASP 6.6.1, with static nuclei and a 600 eV cutoff, on a neutral periodic film of Zr32O64 with 14 Å of vacuum and a dipole correction. It was cut from the crystal's r²SCAN+rVV10 structure (indexed on a cell of 5.130, 5.234 and 5.291 Å at 90.0°, 99.1° and 90.0°), with a face of 5.291 × 14.657 Å at 96.4°. Energies are on a 2×1 k-mesh that is shifted off Γ. Levels are on a 2×1 one with Γ, which can miss a band's edge, and so are HSE06's energies, as differences from r²SCAN+rVV10's. One-shot HSE06 is HSE06's energy and levels on r²SCAN+rVV10's orbitals, without self-consistency. There is no vibrational energy, substrate or electrode. The learned potential PET-MAD, with an electrostatic term of ours, relaxed 367 arrangements of a face on 1 cut between the layers of cations, with the inside held, and then 19 whole films. With its steps, r²SCAN+rVV10 relaxed 1 structure. No larger cell was searched, and no other phase unless the film fell into it. Every atom was free, with no symmetry. The other functionals' values are single points on that structure and on its crystal's. By our own marks, a film keeps its phase if at most a twentieth of its middle layers' bonds break, as few are new, and as vectors they lie within 0.42 Å of the crystal's on average. A bond that moves by over 1.2 Å counts as broken.", "known_errors": ["r²SCAN+rVV10's bare surface energies, as means over Wulff shapes, against 17 measured on oxides, nearly all by calorimetry on powders: 28% off on average (our mark is 25%), and 7 are too large in size; the changes between them are 79% off (mark 50%), and 37 of 49 go the right way. This missed our marks. The measurements disagree too: monoclinic ZrO2 has 3.45 J/m² by its heat of solution (Radha et al., 2009), and 1.93 by that of adsorbing water (Drazin and Castro, 2015).", "r²SCAN+rVV10's shifts of the outer atoms, against 18 from diffraction on TiO2, Al2O3, MgO and ZnO: 64% off on average (our mark is 40%), and 12 are too large in size; 16 of 18 have the right sign. This missed our marks.", "The crystals' ionisation energies in HSE06, one-shot or self-consistent, against 9 from photoemission on oxides and GaN: 7% off on average (our mark is 10%), and 3 are too large in size; the changes between them are 71% off (mark 50%), and 24 of 27 go the right way. This missed our marks.", "A search with twice the effort, from another seed, found a lower form, by over 0.02 J/m², in 0 of 40 bare films that keep their phase. The largest gain was 0.00 J/m², or 0% of their mean surface energy.", "The records give the forms so found, but a film with no such start may have missed as much.", "In PBEsol, Quantum ESPRESSO's energies for each area differ from VASP's by 1.1% on average, in 82 of our bare films.", "On average over the 319 of our bare ZrO2 films that had both, one-shot HSE06 differs from self-consistent HSE06 by 0.2% in the energy for each area, +0.05 eV (+0.6%) in the ionisation energy and +0.12 eV (+2.4%) in the gap."], "thickness_at_the_crystal's_density_nm": 1.46, "r²SCAN+rVV10_phase": "Of the 156 bonds that its middle has as cut, it has broken 0, and it has made 0 new. As vectors they lie 0.11 Å from the crystal's. The coordination there is 6.7. So it keeps its phase.", "energies": {"about": "The film's energy over that of its crystal, for the area of its two faces, so it's their mean.", "surface_energy_J_per_m2": {"r²SCAN+rVV10": 1.71, "r²SCAN": 1.49, "PBEsol": 1.371, "LDA": 1.561, "one-shot HSE06": 1.371, "spread_as_percent_of_the_main_value": 20}, "the_compound's_usual_phase": "monoclinic (P2₁/c)", "the_film's_energy_over_that_phase's_crystal_meV_per_cation": {"r²SCAN+rVV10": 514.1, "r²SCAN": 448.1, "PBEsol": 412.1, "LDA": 469.4, "one-shot HSE06": 412.2}}, "r²SCAN+rVV10_stress": {"about": "The film's stress beyond its crystal's, as the mean of its two faces. It's positive where a face would shrink, and x is along the cell's first axis.", "surface_stress_N_per_m": {"xx": -2.7, "yy": 1.63, "xy": 0.21}}, "levels_eV": {"the_top's_vacuum_over_the_bottom's": {"r²SCAN+rVV10": 0.0, "r²SCAN": 0.0, "PBEsol": 0.0, "LDA": 0.0}, "about_the_edges": "Against the vacuum beside each face. The film's own edges are its last filled and first empty levels, wherever in the film they lie. The crystal's edges are those of the bulk, placed by the mean potential at the middle layers' cations, so they leave out surface states and confinement.", "the_film's_own_edges": {"r²SCAN+rVV10": {"top": {"ionisation_energy": 6.04, "electron_affinity": 1.85}, "bottom": {"ionisation_energy": 6.04, "electron_affinity": 1.85}, "gap": 4.19}, "one-shot HSE06": {"top": {"ionisation_energy": 6.78, "electron_affinity": 1.46}, "bottom": {"ionisation_energy": 6.79, "electron_affinity": 1.46}, "gap": 5.33}}, "the_crystal's_edges": {"r²SCAN+rVV10": {"top": {"ionisation_energy": 6.08, "electron_affinity": 1.94}, "bottom": {"ionisation_energy": 6.08, "electron_affinity": 1.94}, "gap": 4.15}, "one-shot HSE06": {"top": {"ionisation_energy": 6.81, "electron_affinity": 1.5}, "bottom": {"ionisation_energy": 6.81, "electron_affinity": 1.5}, "gap": 5.31}}}, "r²SCAN+rVV10_structure": {"about": "Coordinations are Hoppe's effective ones, with their weighted bond lengths. An anion's charge is Bader's, with its hydrogens'. A face's anions are those down to 1.2 Å under its outer layer of cations.", "space_group_within_0.05_A": "P-1", "its_cut_leaves_two_like_faces": true, "the_crystal": {"coordination": 6.7, "bond_A": 2.143, "bader_charge_e": 2.67, "anions": ["8 O on 3 cations at 2.10 Å, -1.31 e", "8 O on 4 cations at 2.21 Å, -1.36 e"]}, "layers_of_cations_from_the_top": {"coordination": [5.3, 6.5, 6.7, 6.7, 6.7, 6.7, 6.5, 5.3], "bond_A": [2.079, 2.137, 2.134, 2.139, 2.139, 2.134, 2.137, 2.079], "bader_charge_e": [2.59, 2.65, 2.67, 2.67, 2.67, 2.67, 2.65, 2.59]}, "spacings_between_them_A": [1.268, 2.279, 1.438, 2.188, 1.437, 2.279, 1.268], "their_changes_from_the_crystal's_percent": [-16.6, 7.5, -5.4, 3.2, -5.4, 7.5, -16.6], "each_face's_anions_and_any_foreign_ones_inside": {"top": ["2 O on 2 cations at 1.99 Å, -1.25 e", "8 O on 3 cations at 2.12 Å, -1.32 e"], "bottom": ["2 O on 2 cations at 1.99 Å, -1.25 e", "8 O on 3 cations at 2.12 Å, -1.32 e"]}, "cell_A": [[5.291, 0.0, 0.0], [-1.629, 14.566, 0.0], [0.0, 0.0, 27.0]], "fractional_positions": {"O": "0.3764 0.2580 0.7410; 0.3764 0.7580 0.7410; 0.9024 0.7641 0.7391; 0.9024 0.2641 0.7391; 0.4950 0.9641 0.7359; 0.4950 0.4641 0.7359; 0.0170 0.0048 0.7288; 0.0170 0.5048 0.7288; 0.7710 0.1270 0.6850; 0.7710 0.6270 0.6850; 0.2824 0.1559 0.6664; 0.2824 0.6559 0.6664; 0.9017 0.8708 0.6637; 0.9017 0.3708 0.6637; 0.3960 0.8648 0.6594; 0.3960 0.3647 0.6594; 0.4812 0.0162 0.6095; 0.4812 0.5162 0.6095; 0.9843 0.0220 0.6064; 0.9843 0.5220 0.6064; 0.6119 0.7220 0.6035; 0.6119 0.2220 0.6035; 0.1241 0.7605 0.5826; 0.1241 0.2605 0.5826; 0.8366 0.3814 0.5535; 0.8366 0.8814 0.5535; 0.3496 0.9239 0.5315; 0.3496 0.4239 0.5315; 0.9866 0.6218 0.5273; 0.9866 0.1218 0.5273; 0.4887 0.6253 0.5257; 0.4887 0.1253 0.5257; 0.5599 0.7754 0.4743; 0.5599 0.2754 0.4743; 0.0621 0.2789 0.4727; 0.0621 0.7789 0.4727; 0.6990 0.4768 0.4685; 0.6990 0.9768 0.4685; 0.2119 0.0193 0.4465; 0.2120 0.5193 0.4465; 0.9244 0.6402 0.4174; 0.9244 0.1402 0.4174; 0.4366 0.6787 0.3965; 0.4366 0.1787 0.3965; 0.0643 0.3787 0.3936; 0.0643 0.8787 0.3936; 0.5675 0.3845 0.3905; 0.5675 0.8845 0.3905; 0.6525 0.5360 0.3406; 0.6525 0.0360 0.3406; 0.1468 0.5300 0.3363; 0.1468 0.0300 0.3363; 0.7661 0.2449 0.3336; 0.7661 0.7449 0.3336; 0.2775 0.2738 0.3150; 0.2775 0.7738 0.3150; 0.0317 0.8961 0.2712; 0.0318 0.3961 0.2712; 0.5537 0.4367 0.2641; 0.5537 0.9367 0.2641; 0.1462 0.1367 0.2608; 0.1463 0.6367 0.2608; 0.6722 0.1428 0.2590; 0.6722 0.6428 0.2590", "Zr": "0.0899 0.1481 0.7275; 0.0899 0.6481 0.7275; 0.1788 0.8781 0.7227; 0.1788 0.3781 0.7227; 0.6237 0.2517 0.6811; 0.6237 0.7517 0.6811; 0.6977 0.9867 0.6752; 0.6977 0.4867 0.6752; 0.1723 0.9006 0.5974; 0.1723 0.4006 0.5974; 0.2612 0.6357 0.5901; 0.2612 0.1357 0.5901; 0.7100 0.0067 0.5438; 0.7100 0.5067 0.5438; 0.7911 0.7430 0.5372; 0.7911 0.2430 0.5372; 0.2576 0.6577 0.4628; 0.2576 0.1577 0.4628; 0.3387 0.3940 0.4562; 0.3387 0.8940 0.4562; 0.7875 0.7650 0.4099; 0.7875 0.2650 0.4099; 0.8762 0.5000 0.4026; 0.8762 0.0000 0.4026; 0.3511 0.4142 0.3248; 0.3511 0.9142 0.3248; 0.4248 0.1491 0.3189; 0.4248 0.6491 0.3189; 0.8699 0.5227 0.2772; 0.8699 0.0227 0.2772; 0.9588 0.2528 0.2725; 0.9588 0.7528 0.2725"}}, "run_times": ["a crystal's r²SCAN+rVV10 relaxation in VASP, with steps from PET-MAD (12 atoms): 274 s on 16 vCPUs (AMD EPYC).", "a search of the faces with the learned potential PET-MAD, 4 runs (48 to 96 atoms): 105 to 575 s each on 16 vCPUs (AMD EPYC, Intel Xeon).", "a film's r²SCAN+rVV10 relaxation in VASP, with steps from PET-MAD (48 atoms): 593 s on 16 vCPUs (AMD EPYC).", "a film's r²SCAN+rVV10 relaxation in VASP, with steps from PET-MAD (96 atoms): 970 s on 32 vCPUs (AMD EPYC).", "relaxations with the learned potential PET-MAD (48 atoms): 30 s on 8 vCPUs (AMD EPYC).", "a film's single points in VASP, in r²SCAN+rVV10, r²SCAN, PBEsol and the LDA, with Bader's charges by critic2 (96 atoms): 2,387 s on 32 vCPUs (AMD EPYC).", "a film's one-shot HSE06 single point in VASP, after one in r²SCAN+rVV10 (96 atoms): 1,333 s on 32 vCPUs (AMD EPYC).", "a crystal's single points in VASP, in r²SCAN+rVV10, r²SCAN, PBEsol and the LDA, with Bader's charges by critic2, 2 runs (12 to 24 atoms): 179 to 427 s each on 16 vCPUs (AMD EPYC).", "a crystal's one-shot HSE06 single point in VASP, after one in r²SCAN+rVV10 (24 atoms): 332 s on 16 vCPUs (AMD EPYC).", "a crystal's one-shot HSE06 single point in VASP, after one in r²SCAN+rVV10 (12 atoms): 197 s on 8 vCPUs (AMD EPYC)."]}